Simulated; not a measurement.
{"formula": "MnGaAl", "space_group": "P4_2/mmc", "property": "surface energy and work function", "of": {"face": "(1 0 1)", "termination": "half a plane of Ga, with Mn at 0.83 Å beneath it as cut"}, "method": {"name": "r²SCAN on a slab", "program": "dft", "known_error": "In our r²SCAN tests on four faces of Fe and Ni, work functions were 0.25 to 1.0 eV too low, and Fe's mean surface energy matched measurement; other magnets' are untested."}, "notes": ["The slab was started in the crystal's magnetic order, and no other was tried at the face.", "The surface stress is rough: in our test on one face of a metal, it went from 0.8 to 1.9 N/m with the mesh and the thickness.", "The moments are sizes, for each element's outermost atoms, however deep those lie. Each is within a sphere whose radius is about 0.4 of its atom's shortest bond, so a change in that bond at the face changes the value by that alone.", "The cut leaves half of one plane on each side, and a face that ends in a whole plane can have very different values.", "The cut breaks 20.5 Ga–Al (2.64 to 3.04 Å), 13.6 Mn–Ga (2.52 Å), 6.8 Mn–Al (2.52 Å) and 3.4 Mn–Mn (2.64 Å) bonds per nm², for the two new faces together.", "The slab is bare and stoichiometric. A learned potential (PET-OMat) chose its cut and starting positions, from which r²SCAN relaxed it. A reconstruction may have been missed, and no other thickness was tried.", "The remaining notes are on the crystal's structure and ground state.", "r²SCAN can give a metal moments that are too large, or that the real one lacks, and can choose the wrong order."], "values": {"surface_energy_J_per_m2": 1.69, "work_function_eV": 4.42, "tensile_surface_stress_averaged_over_directions_N_per_m": 0.0, "outer_atoms_move_out_from_slab_middle_A": {"Ga": {"least": -0.73, "greatest": 0.0}}, "moment_within_spheres_of_topmost_atoms_μB": {"Mn": {"least": 3.34, "greatest": 3.87}}, "their_moment_within_spheres_in_the_crystal_μB": {"Mn": 2.42}}, "structure": {"cell": {"a": 4.305, "c": 5.275}, "sites": [["Mn", "2e", 0, 0, 0.25], ["Ga", "2c", 0, 0.5, 0], ["Al", "2d", 0, 0.5, 0.5]], "relaxed_in": "r²SCAN", "starting_structure": "a calculated one from the Alexandria database", "slab": {"atoms": 48, "thickness_A": 13.3, "surface_cell": {"a": 8.06, "b": 8.06, "gamma": 64.6}}}, "ground_state": {"method": "r²SCAN", "program": "dft", "energy_above_hull_meV_per_atom": 61, "magnetic_order": "antiferromagnetic"}, "notes_on_the_results": {"notes": ["Another cut of this face gives 1.7 J/m², as the mean of its two sides.", "Another cut of this face gives 1.59 J/m², as the mean of its two sides."]}, "run_times": {"this_property": ["The learned potential PET-OMat, first guess at the structure, which DFT may not use (12 atoms): 10 s on 4 vCPUs (AMD EPYC).", "The learned potential PET-OMat, screening and relaxations of candidate slabs, 3 runs (at most 96 atoms): from 36 s (1 face) to 2.9 min (13 faces) on 16 vCPUs, summing to 5.0 min.", "r²SCAN relaxation in a fixed cell, 7 runs (spin-polarised, cell with vacuum): from 61 s (24 atoms, 36 k-points, 5 steps) to 44 min (96 atoms, 15 k-points, 14 steps) on 16 vCPUs (Intel Xeon), summing to 57 min.", "r²SCAN single point, 11 runs (spin-polarised): from 19 s (24 atoms, 81 k-points, cell with vacuum) to 17 min (96 atoms, 28 k-points, cell with vacuum) on 16 vCPUs, summing to 29 min.", "Together these used 24 vCPU-hours.", "These runs were for 7 cuts of its faces together."]}}